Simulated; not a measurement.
{"formula": "Gd3NiAlS7", "space_group": "P6_3", "property": "Mössbauer parameters", "of": {"nucleus": "155Gd"}, "method": {"name": "r²SCAN", "program": "dft", "known_error": "In our tests its isomer shifts missed 17 measured ones by 0.02 mm/s on average, of a range of 0.7."}, "notes": ["The parameters are for atoms at rest. Velocities are for the γ ray of 86.5 keV. The coupling is eQVzz, for the ground level's tabulated quadrupole moment Q of +1270 mb (Stone, IAEA, INDC(NDS)-0833, 2021).", "The isomer shift is against a source in SmPd₃, from the density at the nucleus by a straight line that is fitted to the measured shifts of 17 sites. Thirteen of those sites are in closely related silicides, and none is in an oxide. In our tests on three metals, Vzz was 0.4 to 1.6 times the measured one.", "Spin–orbit coupling is left out, which can move the gradients at and beside Gd. In our tests it moved some heavy elements' by next to nothing, and Bi's in Bi₂Se₃ by over half.", "The gradients are those of the magnetic state, whose order, uneven filling of the orbitals or slight distortion can give a site a gradient or an asymmetry that the structure's symmetry forbids.", "The remaining notes are on the crystal's structure and ground state.", "r²SCAN can choose the wrong magnetic order, or give one to a crystal that really has none."], "caution": "The crystal's structure or ground state is in some doubt; see the notes after the results.", "values": {"sites": {"Gd": {"isomer_shift_mm_per_s": 0.57, "quadrupole_coupling_mm_per_s": -5.13, "Vzz_1e21_V_per_m2": -11.6, "asymmetry": 0.36, "Vzz_axis": "at 38° to its shortest bond (to S)"}}}, "structure": {"cell": {"a": 9.657, "c": 6.162}, "sites": [["Gd", "6c", 0.1553, 0.3765, 0], ["Ni", "2a", 0, 0, 0.3317], ["Al", "2b", "1/3", "2/3", 0.4248], ["S", "2b", "1/3", "2/3", 0.7862], ["S", "6c", 0.0912, 0.5686, 0.274], ["S", "6c", 0.0988, 0.2296, 0.5916]], "relaxed_in": "r²SCAN", "starting_structure": "a calculated one from the Open Quantum Materials Database"}, "ground_state": {"method": "r²SCAN", "program": "dft", "energy_above_hull_meV_per_atom": 0, "magnetic_order": "antiferromagnetic"}, "notes_on_the_results": {"notes": ["No hyperfine field is given, since in our tests at Eu and Gd its contact part was 3 to 8 times the whole measured field.", "The remaining notes are on the crystal's structure and ground state.", "Without a U, the gap in r²SCAN of a compound with moments on an open d shell can be several times too narrow."]}, "run_times": {"this_property": ["r²SCAN single point with electric field gradients (48 atoms, 48 k-points, spin-polarised): 9.2 min on 16 vCPUs (AMD EPYC)."]}}